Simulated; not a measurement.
{"material": "ZrO2 with La on 12.5% of the cation sites and compensating vacancies on 3.12% of the O sites, with the dopants clustered on neighbouring sites, stress-free", "series": ["ZrO2 with 4 La on cation sites and 2 anion vacancies, in a cell of 32 formula units, stress-free: the dopants' arrangement changes", "ZrO2 with 4 X on cation sites and 2 anion vacancies, in a cell of 32 formula units, with the dopants clustered on neighbouring sites, stress-free: the element X changes"], "method": "Plane-wave PAW DFT in our DFT code, with static nuclei, in a neutral periodic cell of 32 formula units, Zr28La4O62. Structures were searched with the learned potential PET-MAD, which also proposed the steps, and relaxed on r²SCAN+rVV10's forces at the k-point (¼, ¼, ¼). Values in r²SCAN, PBEsol and LDA are each relaxed again in that functional, on its own lattice, and HSE06's are single points on the r²SCAN+rVV10 structures. Energies, gaps and charges are taken on four k-points that include Γ, after a search for lower electronic states, which also tries spin in the main method, and in the others if the gap is narrow. A gap is between the last filled and the first empty level there, a defect's included. The smooth cutoff is centred at 570 eV, or 510 eV in HSE06. The cell's edges are free and its angles held, but for the monoclinic phase's own. The polar phase's long axis is a, its polar and spacer layers alternate along b, and its polar axis is c. Space groups are those of the pure oxides. Each phase was tested for a plateau by relaxing its atoms further, towards 0.001 eV/Å, and then its cell if they moved, and any fall of over 0.5 meV per formula unit was kept. Coordinations are Hoppe's effective ones, with their weighted bond lengths. PET-MAD tried each compensating vacancy or guest anion on each site in turn, separately in each stress-free phase. With several such vacancies that reaches only a few of their arrangements, so a phase's lowest one may lie several to tens of meV per formula unit under the one that is given. The search for the tetragonal phase leans against forms in which Hf and Zr lose their eighth bond, and of two searches for a sevenfold phase, one that keeps it whole is preferred to one that half collapses. Two cells' levels are lined up by the mean electrostatic potential at their O atoms. There is no vibrational, surface or interface energy.", "known_errors": ["The checks against measurements give mean differences, for r²SCAN+rVV10 unless another method is named. Our marks were set beforehand. A value's is in brackets, and changes between compositions or stresses have to be within 50% of their size, with 80% going the right way.", "The polar phase's lattice constants, against measured ones of HfO2 with Ce, Y or Zr and of ZrO2: 0.6% off on 16 values (mark 1%). This met our marks.", "The HSE06 gap, against a film of Hf0.5Zr0.5O2: 6% too high on 1 value (mark 10%). This met our marks.", "The tetragonal phase's energy over the monoclinic's at 0 K, against the heats of that change in hot HfO2 and ZrO2: 28% too high on 2 values (mark 30%); the change is 98% off. This missed our marks.", "Whether the dopants with which one lab found a high remanent polarisation (Y, La, Sr, Ba, Nd, Sm and Er) favour polar over monoclinic HfO2, at 6.25%, more than those with a low one (Al, Ga, In, Mg, Co and Ni): 42 of 42 pairs go the right way. This met our marks. The order within either group wasn't tested.", "Which way HfO2's phases move with more Y, Sr, Ba, Mg or Ce, against experiment: 5 of 6 go the right way. This met our marks. The wrong one is Mg's.", "Other dopants weren't checked, nor the effects of vacancies or strain.", "VASP's r²SCAN+rVV10 differs by 6% on 23 energies (of 36 meV per formula unit on average).", "In undoped crystals, on 33 energies (of 47 meV per formula unit on average), the differences from the RPA are 6% for r²SCAN+rVV10, 33% for r²SCAN, 13% for PBEsol, 35% for LDA and 50% for HSE06.", "A doped cell's stress-free phases are searched twice, the second time harder. So a lower form may remain.", "Another quasi-random arrangement of the dopants changed 84 energies between phases by 24% on average, and 28 meV per formula unit at most."], "doubts": ["Some of these results are doubtful; see the notes after them."], "energy_over_the_polar_phase_meV_per_formula_unit": {"monoclinic (P2₁/c)": {"r²SCAN+rVV10": -0.1, "r²SCAN": -15.2, "PBEsol": -11.2, "HSE06": -26.8, "methods_agree_on_the_sign": "too close to tell among these, but the polar phase isn't kept in LDA"}, "antipolar orthorhombic (Pbca)": {"r²SCAN+rVV10": -15.8, "r²SCAN": -13.0, "PBEsol": -11.1, "HSE06": -10.4, "methods_agree_on_the_sign": "yes among these, but the polar phase isn't kept in LDA"}, "tetragonal (P4₂/nmc)": {"r²SCAN+rVV10": -33.1, "r²SCAN": -30.4, "PBEsol": -33.2, "HSE06": -31.8, "methods_agree_on_the_sign": "yes among these, but the polar phase isn't kept in LDA"}}, "lowest_of_these": {"r²SCAN+rVV10": "tetragonal", "r²SCAN": "tetragonal", "PBEsol": "tetragonal", "HSE06": "tetragonal"}, "changes": {"from": "ZrO2 with La on 12.5% of the cation sites and compensating vacancies on 3.12% of the O sites, stress-free", "the polar phase's own energy, in meV per formula unit": {"r²SCAN+rVV10": 12.1, "r²SCAN": 11.4, "PBEsol": 13.5, "HSE06": 12.7, "methods_agree_on_the_sign": "yes among these, but the polar phase isn't kept in LDA"}, "the monoclinic (P2₁/c) phase's energy over the polar phase's, in meV per formula unit": {"r²SCAN+rVV10": -7.1, "r²SCAN": -6.7, "PBEsol": -4.5, "HSE06": -6.8, "methods_agree_on_the_sign": "yes among these, but the polar phase isn't kept in LDA", "note": "In the other case a cell that this rests on has partly collapsed towards another phase or variant."}, "the antipolar orthorhombic (Pbca) phase's energy over the polar phase's, in meV per formula unit": {"r²SCAN+rVV10": -16.4, "r²SCAN": -16.4, "PBEsol": -14.2, "HSE06": -16.9, "methods_agree_on_the_sign": "yes among these, but the polar phase isn't kept in LDA", "note": "In the other case a cell that this rests on has partly collapsed towards another phase or variant. Its record lists a further doubt on this."}, "the tetragonal (P4₂/nmc) phase's energy over the polar phase's, in meV per formula unit": {"r²SCAN+rVV10": -1.8, "r²SCAN": -5.1, "PBEsol": -2.4, "HSE06": -7.5, "methods_agree_on_the_sign": "too close to tell among these, but the polar phase isn't kept in LDA", "note": "In the other case a cell that this rests on has partly collapsed towards another phase or variant."}, "the polar phase's gap, in eV": {"r²SCAN+rVV10": -0.04, "r²SCAN": -0.05, "PBEsol": 0.0, "HSE06": -0.07, "methods_agree_on_the_sign": "too close to tell among these, but the polar phase isn't kept in LDA", "note": "In the other case a cell that this rests on has partly collapsed towards another phase or variant."}, "the polar phase's last filled and first empty levels, in eV": {"HSE06": [-0.09, -0.17]}}, "phases": {"polar orthorhombic (Pca2₁)": {"search": "PET-MAD relaxed 235 starts, of which 135 kept this phase, and r²SCAN+rVV10 refined 18.", "r²SCAN+rVV10": {"a_b_c_A": [5.298, 5.138, 5.184], "volume_per_cation_site_A3": 35.28, "by_element": {"La": {"coordination": 6.8, "bond_A": 2.405, "bader_charge_e": 2.14}, "Zr": {"coordination": 6.4, "bond_A": 2.141, "bader_charge_e": 2.68}, "O": {"coordination": 3.2, "bond_A": 2.156, "bader_charge_e": -1.35}}, "mean_anion_shifts_from_fluorite_A": {"tetragonal_along_a": 0.295, "polar_along_c": 0.206, "antipolar_along_c": 0.195}, "rms_shift_from_the_pure_phase_A": 0.28}, "r²SCAN": {"a_b_c_A": [5.319, 5.147, 5.197]}, "PBEsol": {"a_b_c_A": [5.278, 5.128, 5.169]}, "gap_eV": {"r²SCAN+rVV10": 4.01, "r²SCAN": 4.04, "PBEsol": 3.57, "HSE06": 5.09}, "lowest_sites_found": [{"what": "anion vacancy", "bonded_sites": ["La", "Zr", "Zr"], "nearest_dopant_A": 2.1, "nearest_vacancy_A": 3.2}, {"what": "anion vacancy", "bonded_sites": ["Zr", "Zr", "Zr", "Zr"], "nearest_dopant_A": 4.1, "nearest_vacancy_A": 3.2}]}, "monoclinic (P2₁/c)": {"search": "PET-MAD relaxed 203 starts, of which 183 kept this phase, and r²SCAN+rVV10 refined 18.", "r²SCAN+rVV10": {"a_b_c_A": [5.383, 5.203, 5.252], "angles_deg": [90.0, 90.0, 97.6], "volume_per_cation_site_A3": 36.45, "by_element": {"La": {"coordination": 6.3, "bond_A": 2.403, "bader_charge_e": 2.15}, "Zr": {"coordination": 6.3, "bond_A": 2.132, "bader_charge_e": 2.67}, "O": {"coordination": 3.2, "bond_A": 2.146, "bader_charge_e": -1.34}}}, "r²SCAN": {"a_b_c_A": [5.412, 5.222, 5.256], "angles_deg": [90.0, 90.0, 97.8]}, "PBEsol": {"a_b_c_A": [5.375, 5.196, 5.238], "angles_deg": [90.0, 90.0, 98.0]}, "LDA": {"a_b_c_A": [5.318, 5.153, 5.205], "angles_deg": [90.0, 90.0, 97.9]}, "gap_eV": {"r²SCAN+rVV10": 4.22, "r²SCAN": 4.26, "PBEsol": 3.74, "LDA": 3.69, "HSE06": 5.31}, "last_filled_and_first_empty_levels'_shifts_from_the_polar_phase_eV": {"HSE06": [0.05, 0.27]}, "lowest_sites_found": [{"what": "anion vacancy", "bonded_sites": ["Zr", "Zr", "Zr", "Zr"], "nearest_dopant_A": 3.9, "nearest_vacancy_A": 3.0}, {"what": "anion vacancy", "bonded_sites": ["La", "Zr", "Zr"], "nearest_dopant_A": 2.1, "nearest_vacancy_A": 3.0}]}, "antipolar orthorhombic (Pbca)": {"search": "PET-MAD relaxed 259 starts, of which 203 kept this phase, and r²SCAN+rVV10 refined 15.", "r²SCAN+rVV10": {"a_b_c_A": [5.3, 5.104, 5.188], "volume_per_cation_site_A3": 35.08, "by_element": {"La": {"coordination": 6.6, "bond_A": 2.406, "bader_charge_e": 2.14}, "Zr": {"coordination": 6.5, "bond_A": 2.142, "bader_charge_e": 2.68}, "O": {"coordination": 3.3, "bond_A": 2.154, "bader_charge_e": -1.35}}}, "r²SCAN": {"a_b_c_A": [5.313, 5.118, 5.202]}, "PBEsol": {"a_b_c_A": [5.284, 5.095, 5.174]}, "LDA": {"a_b_c_A": [5.24, 5.059, 5.134]}, "gap_eV": {"r²SCAN+rVV10": 4.01, "r²SCAN": 4.04, "PBEsol": 3.53, "LDA": 3.49, "HSE06": 5.12}, "last_filled_and_first_empty_levels'_shifts_from_the_polar_phase_eV": {"HSE06": [0.1, 0.14]}, "lowest_sites_found": [{"what": "anion vacancy", "bonded_sites": ["Zr", "Zr", "Zr", "Zr"], "nearest_dopant_A": 4.1, "nearest_vacancy_A": 2.9}, {"what": "anion vacancy", "bonded_sites": ["La", "Zr", "Zr"], "nearest_dopant_A": 2.1, "nearest_vacancy_A": 2.9}]}, "tetragonal (P4₂/nmc)": {"search": "PET-MAD relaxed 203 starts, of which 176 kept this phase, and r²SCAN+rVV10 refined 13.", "r²SCAN+rVV10": {"a_b_c_A": [5.244, 5.175, 5.164], "volume_per_cation_site_A3": 35.04, "by_element": {"La": {"coordination": 7.4, "bond_A": 2.431, "bader_charge_e": 2.14}, "Zr": {"coordination": 6.5, "bond_A": 2.148, "bader_charge_e": 2.69}, "O": {"coordination": 3.3, "bond_A": 2.167, "bader_charge_e": -1.35}}, "rms_shift_from_the_pure_phase_A": 0.28, "share_of_Hf_and_Zr_with_eight_bonds_of_those_that_vacancies_allow": 0.48}, "r²SCAN": {"a_b_c_A": [5.265, 5.187, 5.176]}, "PBEsol": {"a_b_c_A": [5.223, 5.16, 5.15]}, "LDA": {"a_b_c_A": [5.15, 5.11, 5.099]}, "gap_eV": {"r²SCAN+rVV10": 4.21, "r²SCAN": 4.22, "PBEsol": 3.75, "LDA": 3.73, "HSE06": 5.33}, "last_filled_and_first_empty_levels'_shifts_from_the_polar_phase_eV": {"HSE06": [0.07, 0.31]}, "lowest_sites_found": [{"what": "anion vacancy", "bonded_sites": ["Zr", "Zr", "Zr", "Zr"], "nearest_dopant_A": 4.2, "nearest_vacancy_A": 7.4}, {"what": "anion vacancy", "bonded_sites": ["Zr", "Zr", "Zr", "Zr"], "nearest_dopant_A": 4.1, "nearest_vacancy_A": 7.4}]}, "non-polar orthorhombic (Pbcn)": {"search": "PET-MAD relaxed 395 starts, of which 18 kept this phase, and r²SCAN+rVV10 refined 3.", "not_found": "In r²SCAN+rVV10 it relaxed to a structure nearer to the tetragonal phase. It ended 0.28 Å rms from the pure tetragonal phase, with 2 atoms over 0.7 Å from its sites, and 15% of the way to the antipolar phase. That end lies at -33.1 meV per formula unit from the polar phase."}}, "r²SCAN+rVV10_structure_of_the_polar_phase": {"cell_A": [[10.596, 0.0, 0.0], [0.0, 10.276, 0.0], [0.0, 0.0, 10.369]], "fractional_positions": {"La": "0.0026 0.9897 0.0066; 0.0032 0.2610 0.2549; 0.2571 0.9921 0.2548; 0.2485 0.2531 0.9982", "Zr": "0.0122 0.0091 0.5010; 0.9855 0.2360 0.7456; 0.9796 0.5064 0.0042; 0.0115 0.5084 0.5066; 0.9849 0.7445 0.2675; 0.9856 0.7432 0.7452; 0.2358 0.0074 0.7471; 0.2663 0.2371 0.5035; 0.2593 0.4917 0.2741; 0.2397 0.5158 0.7350; 0.2677 0.7444 0.9926; 0.2649 0.7458 0.4951; 0.5090 0.0001 0.0002; 0.5176 0.0104 0.4968; 0.4937 0.2441 0.2497; 0.4838 0.2388 0.7527; 0.5151 0.5086 0.9953; 0.5207 0.5094 0.4968; 0.4911 0.7435 0.2409; 0.4843 0.7426 0.7419; 0.7415 0.0174 0.2472; 0.7318 0.0079 0.7476; 0.7612 0.2399 0.9989; 0.7632 0.2414 0.5040; 0.7333 0.5135 0.2487; 0.7293 0.5034 0.7477; 0.7599 0.7457 0.9982; 0.7600 0.7474 0.5014", "O": "0.1315 0.1230 0.1296; 0.1271 0.1306 0.3934; 0.1342 0.1393 0.6253; 0.1114 0.1300 0.8590; 0.1151 0.4575 0.1372; 0.1659 0.3918 0.4230; 0.0717 0.4072 0.6804; 0.1153 0.6231 0.3665; 0.1373 0.6441 0.6219; 0.1133 0.5978 0.8857; 0.1194 0.7932 0.1348; 0.1488 0.8746 0.4145; 0.0654 0.9020 0.6641; 0.1763 0.8720 0.8848; 0.4057 0.1167 0.1216; 0.3834 0.1245 0.3859; 0.3863 0.1103 0.6257; 0.3646 0.0983 0.8702; 0.3210 0.3285 0.1992; 0.4148 0.3674 0.4209; 0.3122 0.3410 0.6830; 0.4288 0.3575 0.9125; 0.3775 0.5997 0.1255; 0.3719 0.6226 0.3743; 0.3835 0.6050 0.6200; 0.3595 0.6077 0.8686; 0.3680 0.8488 0.1251; 0.4170 0.8618 0.3969; 0.3248 0.8482 0.6509; 0.4282 0.8457 0.8984; 0.6377 0.1497 0.1277; 0.6209 0.1446 0.3775; 0.6335 0.1402 0.6271; 0.6059 0.1385 0.8780; 0.5705 0.4106 0.1696; 0.6753 0.4025 0.4126; 0.5671 0.4011 0.6643; 0.6764 0.4027 0.9179; 0.6352 0.6431 0.1240; 0.6164 0.6463 0.3739; 0.6348 0.6394 0.6238; 0.6080 0.6432 0.8736; 0.5937 0.9019 0.1683; 0.6741 0.9059 0.4218; 0.5717 0.9016 0.6648; 0.6810 0.9068 0.9202; 0.8683 0.1257 0.1296; 0.8653 0.1091 0.3838; 0.8825 0.1058 0.6261; 0.8504 0.1179 0.8675; 0.8335 0.3843 0.1406; 0.9175 0.3527 0.4472; 0.8157 0.3411 0.6828; 0.9586 0.3311 0.9274; 0.8858 0.6278 0.1328; 0.8630 0.6089 0.3796; 0.8857 0.6086 0.6291; 0.8477 0.5944 0.8806; 0.8485 0.8673 0.1630; 0.9152 0.8489 0.4208; 0.8192 0.8441 0.6710; 0.9180 0.8158 0.9073"}}, "notes_on_the_results": {"doubts": ["The cell that is listed as the polar phase is strongly distorted, and lies 33% of the way to the tetragonal phase. The other energies count from it.", "In LDA, the polar phase relaxed to a structure nearer to the tetragonal phase. It ended 0.26 Å rms from the pure tetragonal phase, with 3 atoms over 0.7 Å from its sites, and 15% of the way to the polar phase.", "Of two searches for the stress-free monoclinic phase, before any neutral vacancy was added, the less distorted cell was kept, which lay 17% of the way to another phase or variant. The other, at 31%, was 3 meV per formula unit lower in r²SCAN+rVV10.", "The cell that is listed as tetragonal is so only on average. It has distorted with the cell's own period, and only 48% of the Hf and Zr that could have eight bonds keep them. An undistorted tetragonal phase would lie higher."]}, "run_times": ["one phase's search with PET-MAD, and its r²SCAN+rVV10 relaxations in our DFT code, 10 runs (94 atoms): 590 to 9,671 s each on 8 vCPUs (AMD EPYC, Intel Xeon).", "tighter r²SCAN+rVV10 relaxations of the phases in our DFT code, 5 runs (94 atoms): 46 to 248 s each on 8 vCPUs (AMD EPYC, Intel Xeon).", "r²SCAN+rVV10 single points in our DFT code, with a search for lower electronic states and Bader charges (94 atoms): 1,070 s on 8 vCPUs (Intel Xeon).", "the phases, bands and saddle relaxed again in r²SCAN, in our DFT code, with steps from PET-MAD (94 atoms): 528 s on 8 vCPUs (Intel Xeon).", "tighter r²SCAN relaxations of the phases in our DFT code (94 atoms): 599 s on 8 vCPUs (AMD EPYC).", "r²SCAN single points in our DFT code, with a search for lower electronic states (94 atoms): 262 s on 8 vCPUs (AMD EPYC).", "the phases, bands and saddle relaxed again in PBEsol, in our DFT code, with steps from PET-MAD (94 atoms): 228 s on 8 vCPUs (Intel Xeon).", "tighter PBEsol relaxations of the phases in our DFT code (94 atoms): 462 s on 8 vCPUs (Intel Xeon).", "PBEsol single points in our DFT code, with a search for lower electronic states (94 atoms): 111 s on 8 vCPUs (Intel Xeon).", "the phases, bands and saddle relaxed again in LDA, in our DFT code, with steps from PET-MAD (94 atoms): 844 s on 8 vCPUs (Intel Xeon).", "tighter LDA relaxations of the phases in our DFT code (94 atoms): 159 s on 8 vCPUs (Intel Xeon).", "LDA single points in our DFT code, with a search for lower electronic states (94 atoms): 138 s on 8 vCPUs (Intel Xeon).", "HSE06 single points in our DFT code, with a search for lower electronic states (94 atoms): 38 s on one H100."]}